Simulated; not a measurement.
{"material": "amorphous SiO₂/largely crystalline HfO₂ with an oxide layer of U, at 10.9×10¹⁴ cations/cm²", "family": "thinner and thicker dipole layers between amorphous silica and largely crystalline hafnia", "design": {"dopant": "U", "codopant": null, "share": 50, "cations": 12}, "added_cations_1e14_per_cm2": {"U": 10.88}, "method": "Learned potentials made this structure. NEP89 quenched the two films, and PET-MAD relaxed them, and then, with every mass set to 25 u, melted the middle of the stack at 5000 K, held it at 3200 K for 4.5 ps, cooled it to 1400 K in 9 ps and then to 100 K, and relaxed it. r²SCAN at 500 eV (PAW, Γ point, dipole correction) then relaxed it for up to 12 steps, towards 0.12 eV/Å. Atoms tagged 0 stayed where the potentials put them, and those tagged 2 moved as one body. The undoped stacks' and crystalline oxides' values were calculated beforehand in the DFT code, with the same PAW files. A threshold shift is the vacuum step of a blank, which is the same stack with a layer of HfO₂, less this stack's. The blank's layer has as many cations as this one. What HSE06 adds to the blank is taken from a blank with eight. No cell was tested for whether bonds still join the silica to the hafnia.", "check_against_measurements": "At this dose the method failed its check. With La, Al and Y, mean shifts from the blank were 0.37 V off, where predicting no shift gives 0.29, though the three came out in the measured order. From the stack with no layer, which wasn't the check's zero, they were 0.20 V off. The measured values were interpolated or scaled from other doses, and the other elements and quantities are unchecked at this one. No measured shift was compared for U.", "limits": "There is no silicon channel, gate metal or fixed charge, and the layer was put at the interface by hand. The potentials have no explicit long-range electrostatics. PET-MAD's energies favour large dipoles more than r²SCAN's do, so it probably exaggerates differences between layers. The slab's free faces can set its gap. The melt's height is fixed by an assumed volume for each oxide, which the added thickness mostly repeats.", "note": "This is one small glass. Its step scatters from glass to glass by 0.6 to 1.2 V, depending on the layer, so only the mean of many is a prediction. A state's shares are as the DFT code divides it among the atoms, and another division would give other shares.", "zero_of_the_shifts": "The blank only adds HfO₂ to HfO₂, which should shift nothing, yet its vacuum step lies 0.41 ± 0.05 V from that of the stack with no layer, for an unknown cause. So the zero of these shifts is unsure by about that much, and those from the blank were mostly more negative than the measured ones. This layer's mean shift is negative from the blank and positive from the stack with no layer, so the calculation doesn't show which way it moves a threshold.", "threshold_shift_of_all_cells_V": {"mean": -0.301, "standard_error": 0.068, "cells": 117, "mean_from_the_stack_with_no_layer": 0.096}, "r2SCAN": {"vacuum_step_hafnia_less_silica_eV": -2.558, "slab_gap_eV": 1.207, "highest_filled_state_shares": {"Si": 0.02, "O": 0.78, "Hf": 0.0, "U": 0.19}, "lowest_empty_state_shares": {"Si": 0.0, "O": 0.13, "Hf": 0.01, "U": 0.86}, "threshold_shift_V": 0.565, "largest_force_left_eV_per_angstrom": 0.112, "dopants": {"U": {"effective_coordination_number": 4.53, "oxygen_bond_angstrom": 2.014, "share_of_its_oxygens_on_Si": 0.18, "share_of_its_oxygens_on_Hf": 0.46}}, "Si_O_Si_bridges": 43, "oxygens_on_one_Si": 11, "O_O_bonds": 0}, "structure_from_the_learned_potentials": {"cell_angstrom": [10.5, 10.5, 33.0], "elements": "Si Si Si O O Si O Si O O O O O Si O Si O Si O O O Si O O Si O O O O O Si Si Si O Si Si O Si O O O O Si O Si O O O O O Si Si O O O Si Si O O O Si O O Si O O O O O O O O O O Hf O Hf Hf Hf O O Hf O O O O O O Hf Hf O Hf Hf O O Hf Hf O O Hf Hf Hf O O O Hf O Hf O Hf Hf O O O O O Hf O O Hf O O O O O O O O O O Hf O O O O O Hf O O Hf O O O Hf U O U O O U O U U O O U O U O O O U O O O O O O O U O O O O O O O O O O O O U O O U O O O U O O", "tags": "011111111000010101011101111100100011001111100111110000000001000010010111211122221121122112212122121221212111221211121122111121211211222121222221111111111111111111111111111111111111111111111111", "positions_angstrom": [[6.223, 4.49, 6.638], [5.813, 4.255, 9.682], [8.294, 2.711, 10.62], [2.548, 2.257, 11.389], [1.431, 4.067, 17.376], [1.228, 5.815, 10.689], [10.259, 6.071, 11.306], [9.205, 1.715, 13.454], [2.219, 4.854, 11.53], [4.187, 0.811, 5.987], [7.568, 8.087, 6.089], [6.368, 3.982, 8.165], [7.666, 4.291, 5.89], [6.71, 9.184, 12.0], [9.73, 7.758, 7.57], [3.084, 0.726, 11.501], [4.166, 2.169, 8.181], [4.852, 0.292, 13.96], [9.373, 4.705, 7.824], [8.465, 2.258, 12.144], [3.556, 0.382, 12.992], [5.854, 3.059, 17.986], [4.89, 8.663, 6.442], [3.835, 1.245, 21.42], [9.302, 7.416, 11.602], [5.832, 5.826, 9.956], [8.165, 7.026, 10.439], [7.051, 10.363, 10.95], [3.679, 10.112, 8.28], [10.27, 10.38, 7.297], [7.477, 0.146, 9.416], [9.988, 9.17, 8.311], [6.169, 7.696, 6.898], [6.127, 0.39, 8.462], [6.614, 7.206, 9.997], [3.355, 3.706, 11.388], [9.416, 6.224, 5.54], [9.2, 7.764, 6.035], [9.627, 3.502, 10.172], [1.026, 5.018, 9.274], [4.289, 5.804, 15.137], [5.864, 8.108, 11.13], [1.266, 8.761, 10.494], [8.571, 9.499, 8.988], [10.389, 3.931, 8.836], [8.082, 8.424, 12.468], [8.256, 1.548, 9.49], [6.901, 3.515, 10.612], [1.959, 7.292, 10.588], [5.483, 1.732, 14.201], [9.216, 4.729, 6.194], [3.746, 9.859, 6.66], [6.428, 7.874, 8.521], [5.076, 3.48, 6.032], [2.205, 9.547, 6.12], [0.645, 10.102, 5.964], [0.906, 2.618, 6.295], [0.977, 9.071, 8.931], [0.717, 1.18, 5.492], [4.288, 3.836, 10.046], [3.995, 2.358, 6.561], [5.842, 6.102, 6.599], [2.51, 2.918, 6.169], [4.596, 0.791, 8.943], [4.394, 0.743, 10.521], [0.59, 2.769, 7.915], [10.373, 3.712, 5.618], [2.075, 10.032, 11.083], [10.183, 8.895, 5.269], [9.629, 10.184, 15.742], [5.19, 4.239, 17.093], [9.784, 6.601, 16.952], [9.874, 4.57, 25.909], [4.563, 8.445, 24.267], [1.654, 4.818, 22.431], [5.543, 8.007, 21.678], [1.125, 0.435, 26.202], [6.374, 8.344, 27.299], [2.87, 3.097, 27.301], [6.374, 9.817, 25.909], [5.735, 3.04, 22.516], [9.667, 9.841, 23.056], [6.374, 1.845, 25.716], [1.357, 9.498, 14.429], [6.274, 10.468, 22.254], [4.622, 1.8, 27.674], [1.124, 1.805, 27.674], [10.492, 3.712, 21.785], [6.471, 1.455, 23.493], [9.874, 3.099, 27.301], [2.875, 9.82, 25.915], [9.74, 6.846, 23.541], [6.371, 3.096, 27.301], [9.479, 8.962, 21.249], [1.124, 7.053, 27.675], [9.877, 8.348, 27.303], [6.994, 4.785, 22.594], [2.874, 1.848, 25.716], [2.874, 3.162, 22.72], [4.624, 0.434, 26.201], [4.622, 5.682, 26.194], [5.164, 10.228, 17.393], [6.377, 7.094, 25.712], [5.78, 1.705, 17.066], [8.12, 1.801, 27.672], [4.676, 9.866, 21.122], [3.099, 10.28, 17.684], [2.655, 8.036, 23.734], [8.125, 7.051, 27.668], [1.123, 5.687, 26.198], [6.242, 7.828, 23.582], [1.12, 4.248, 27.727], [0.438, 10.332, 17.825], [1.54, 1.498, 15.873], [8.012, 3.082, 23.389], [4.622, 4.242, 27.722], [4.744, 6.27, 16.953], [2.992, 9.706, 22.666], [9.88, 1.85, 25.717], [2.875, 8.346, 27.301], [1.478, 10.217, 20.485], [0.262, 6.382, 21.773], [8.155, 6.432, 21.828], [0.803, 5.183, 15.261], [8.122, 4.243, 27.723], [5.381, 10.174, 19.334], [9.876, 9.82, 25.914], [5.688, 5.923, 23.568], [0.38, 2.341, 19.37], [6.373, 4.567, 25.909], [2.895, 1.171, 23.273], [8.292, 5.571, 24.126], [4.625, 7.049, 27.668], [2.873, 7.097, 25.714], [9.885, 7.099, 25.715], [0.914, 0.725, 23.923], [8.123, 5.682, 26.196], [8.332, 8.423, 23.692], [2.871, 4.57, 25.912], [8.124, 0.432, 26.201], [4.626, 9.49, 27.726], [8.123, 9.492, 27.727], [1.126, 9.496, 27.731], [4.248, 3.251, 21.093], [5.001, 3.822, 14.607], [7.487, 3.136, 18.184], [4.22, 6.585, 20.58], [2.834, 4.723, 20.689], [3.196, 3.3, 14.966], [10.393, 10.455, 19.671], [0.491, 7.59, 19.226], [1.047, 6.178, 17.471], [2.056, 9.929, 16.124], [1.085, 5.984, 24.106], [0.589, 8.543, 23.626], [9.432, 6.94, 20.242], [5.407, 8.243, 17.04], [9.961, 2.479, 23.486], [4.634, 0.886, 24.16], [10.204, 5.101, 19.259], [9.936, 7.313, 13.303], [7.677, 7.622, 17.332], [3.01, 6.563, 22.469], [2.92, 6.136, 18.013], [8.198, 1.703, 14.758], [6.848, 6.152, 16.557], [10.478, 2.656, 13.836], [8.337, 0.627, 24.083], [6.71, 4.313, 14.341], [1.047, 3.338, 15.516], [8.039, 8.139, 15.331], [9.731, 1.097, 21.838], [8.674, 8.733, 18.499], [5.327, 6.522, 18.99], [5.939, 9.755, 13.295], [7.219, 10.19, 16.832], [1.753, 7.941, 16.499], [5.417, 5.041, 21.128], [7.926, 3.954, 20.733], [0.901, 3.498, 24.112], [7.895, 6.423, 19.13], [8.722, 0.935, 19.07], [8.285, 1.292, 16.78], [5.013, 2.866, 19.333], [4.39, 3.863, 12.588], [9.322, 3.242, 19.733], [3.431, 8.293, 20.229], [9.608, 0.176, 13.17], [9.614, 2.62, 16.828], [9.62, 8.913, 14.317], [10.283, 8.672, 11.158], [4.261, 10.2, 15.378]]}, "structure_after_r2SCAN": {"cell_angstrom": [10.5, 10.5, 33.0], "elements": "Si Si Si O O Si O Si O O O O O Si O Si O Si O O O Si O O Si O O O O O Si Si Si O Si Si O Si O O O O Si O Si O O O O O Si Si O O O Si Si O O O Si O O Si O O O O O O O O O O Hf O Hf Hf Hf O O Hf O O O O O O Hf Hf O Hf Hf O O Hf Hf O O Hf Hf Hf O O O Hf O Hf O Hf Hf O O O O O Hf O O Hf O O O O O O O O O O Hf O O O O O Hf O O Hf O O O Hf U O U O O U O U U O O U O U O O O U O O O O O O O U O O O O O O O O O O O O U O O U O O O U O O", "tags": "011111111000010101011101111100100011001111100111110000000001000010010111211122221121122112212122121221212111221211121122111121211211222121222221111111111111111111111111111111111111111111111111", "positions_angstrom": [[6.223, 4.49, 6.638], [5.863, 4.222, 9.699], [8.349, 2.706, 10.69], [2.64, 2.2, 11.547], [1.735, 3.742, 17.566], [1.284, 5.782, 10.66], [10.311, 6.038, 11.287], [9.257, 1.759, 13.571], [2.26, 4.811, 11.512], [4.187, 0.811, 5.987], [7.568, 8.087, 6.089], [6.368, 3.982, 8.165], [7.666, 4.291, 5.89], [6.782, 9.109, 11.994], [9.73, 7.758, 7.57], [3.17, 0.66, 11.561], [4.166, 2.169, 8.181], [4.976, 0.135, 14.008], [9.373, 4.705, 7.824], [8.558, 2.336, 12.251], [3.681, 0.218, 13.03], [6.204, 2.745, 18.101], [4.89, 8.663, 6.442], [4.212, 0.856, 21.597], [9.364, 7.369, 11.558], [5.879, 5.793, 9.972], [8.219, 7.022, 10.402], [7.075, 10.31, 10.968], [3.679, 10.112, 8.28], [10.27, 10.38, 7.297], [7.477, 0.139, 9.425], [9.988, 9.17, 8.311], [6.169, 7.696, 6.898], [6.127, 0.39, 8.462], [6.654, 7.175, 9.97], [3.409, 3.668, 11.452], [9.416, 6.224, 5.54], [9.2, 7.764, 6.035], [9.665, 3.494, 10.195], [1.051, 5.004, 9.253], [4.623, 5.633, 15.325], [5.924, 8.039, 11.151], [1.319, 8.745, 10.476], [8.571, 9.499, 8.988], [10.389, 3.931, 8.836], [8.174, 8.36, 12.481], [8.276, 1.524, 9.588], [6.954, 3.505, 10.649], [1.997, 7.267, 10.558], [5.598, 1.584, 14.239], [9.216, 4.729, 6.194], [3.746, 9.859, 6.66], [6.428, 7.874, 8.521], [5.076, 3.48, 6.032], [2.205, 9.547, 6.12], [0.645, 10.102, 5.964], [0.906, 2.618, 6.295], [0.977, 9.071, 8.931], [0.717, 1.18, 5.492], [4.364, 3.766, 10.133], [3.995, 2.358, 6.561], [5.842, 6.102, 6.599], [2.51, 2.918, 6.169], [4.596, 0.791, 8.943], [4.43, 0.714, 10.531], [0.59, 2.769, 7.915], [10.373, 3.712, 5.618], [2.126, 9.997, 11.118], [10.183, 8.895, 5.269], [9.845, 10.152, 15.682], [5.585, 3.924, 17.17], [10.121, 6.225, 17.315], [10.282, 4.136, 26.116], [4.979, 8.02, 24.471], [2.079, 4.421, 22.631], [5.905, 7.619, 21.892], [1.533, 0.001, 26.409], [6.782, 7.909, 27.506], [3.278, 2.662, 27.508], [6.782, 9.383, 26.117], [6.128, 2.629, 22.688], [10.061, 9.437, 23.248], [6.781, 1.41, 25.924], [1.533, 9.091, 14.582], [6.691, 10.139, 22.366], [5.03, 1.366, 27.881], [1.532, 1.371, 27.881], [10.885, 3.297, 22.03], [6.876, 1.052, 23.678], [10.282, 2.664, 27.509], [3.283, 9.386, 26.123], [10.15, 6.436, 23.774], [6.779, 2.661, 27.508], [9.896, 8.602, 21.418], [1.532, 6.619, 27.882], [10.285, 7.914, 27.51], [7.378, 4.352, 22.797], [3.282, 1.413, 25.923], [3.295, 2.778, 22.926], [5.031, -0.001, 26.408], [5.029, 5.247, 26.402], [5.487, 9.905, 17.511], [6.785, 6.659, 25.919], [6.141, 1.365, 17.2], [8.528, 1.366, 27.88], [5.082, 9.498, 21.274], [3.424, 9.906, 17.768], [3.071, 7.646, 23.944], [8.533, 6.616, 27.875], [1.531, 5.252, 26.406], [6.647, 7.366, 23.799], [1.528, 3.813, 27.935], [0.761, 9.986, 17.848], [1.855, 1.145, 15.863], [8.389, 2.681, 23.657], [5.03, 3.807, 27.93], [5.144, 5.961, 17.138], [3.401, 9.313, 22.862], [10.288, 1.415, 25.925], [3.282, 7.911, 27.508], [1.81, 9.86, 20.572], [0.602, 5.932, 21.986], [8.488, 6.047, 22.025], [1.157, 4.943, 15.538], [8.53, 3.808, 27.931], [5.696, 9.844, 19.449], [10.284, 9.386, 26.122], [6.068, 5.471, 23.781], [0.778, 1.866, 19.603], [6.781, 4.133, 26.116], [3.312, 0.771, 23.463], [8.69, 5.168, 24.32], [5.033, 6.614, 27.875], [3.28, 6.663, 25.922], [10.292, 6.665, 25.922], [1.307, 0.318, 24.1], [8.53, 5.248, 26.404], [8.74, 8.007, 23.874], [3.278, 4.135, 26.12], [8.531, -0.003, 26.408], [5.034, 9.056, 27.933], [8.53, 9.058, 27.934], [1.534, 9.061, 27.938], [4.646, 2.857, 21.258], [5.226, 3.682, 14.618], [7.841, 2.807, 18.315], [4.602, 6.208, 20.755], [3.22, 4.325, 20.888], [3.391, 3.144, 15.121], [10.722, 9.881, 19.721], [0.881, 7.217, 19.479], [1.448, 5.836, 17.68], [2.332, 9.596, 16.225], [1.501, 5.564, 24.309], [0.986, 8.132, 23.815], [9.778, 6.493, 20.45], [5.826, 7.932, 17.192], [10.368, 2.078, 23.698], [5.046, 0.469, 24.352], [10.527, 4.652, 19.527], [10.068, 7.274, 13.299], [8.103, 7.338, 17.474], [3.388, 6.193, 22.647], [3.336, 5.798, 18.217], [8.311, 1.632, 14.919], [7.259, 5.86, 16.728], [10.577, 2.594, 14.035], [8.732, 0.201, 24.285], [6.895, 4.207, 14.231], [1.354, 3.047, 15.654], [8.678, 7.836, 15.567], [10.072, 0.747, 22.076], [9.135, 8.426, 18.738], [5.723, 6.192, 19.18], [6.082, 9.629, 13.345], [7.583, 9.856, 17.024], [2.116, 7.593, 16.701], [5.804, 4.659, 21.314], [8.317, 3.469, 20.958], [1.32, 3.069, 24.326], [8.246, 6.12, 19.291], [9.086, 0.625, 19.181], [8.578, 1.037, 16.923], [5.363, 2.561, 19.451], [4.388, 3.87, 12.705], [9.724, 2.746, 19.975], [3.841, 7.926, 20.397], [9.659, 0.215, 13.168], [9.982, 2.306, 16.969], [9.779, 8.922, 14.18], [10.349, 8.655, 11.198], [4.494, 9.975, 15.446]]}, "run_times": ["melt and quench of 2 cells with the learned potential PET-MAD, 64 runs (192 atoms): 3,184 to 7,906 s each on 4 vCPUs (AMD EPYC, Intel Xeon).", "r²SCAN relaxation, 128 runs (192 atoms): 1,016 to 10,690 s each on 16 vCPUs (AMD EPYC, Intel Xeon).", "HSE06 single point, 4 runs (192 atoms): 844 to 1,442 s each on 16 vCPUs (AMD EPYC)."]}